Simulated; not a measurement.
{"formula": "Ca2AlF7", "space_group": "Pnma", "property": "electronic permittivity and Born charges", "method": {"name": "HSE06 perturbation theory, with the ions held, on the structure from r²SCAN", "program": "dft", "known_error": "In our tests of HSE06 on 19 crystals without moments, the electronic permittivity was typically 2% from the measured one, and at worst 35% too low."}, "notes": ["The indices and the reflectance, at normal incidence, hold well below the gap and above the vibrations, and the polarisability is by Clausius and Mossotti's relation. A single permittivity is a mean over directions, and the single index and the reflectance follow from the mean electronic permittivity. The principal indices are listed lowest first, and the birefringence is their spread.", "Tensors have x along a and y in the plane of a and b, and a Born tensor is that of the atom at its site's listed position, with a row for each direction of the field. An element's sites are numbered in the structure's order.", "The structure's stability wasn't tested in HSE06.", "The remaining notes are on the crystal's structure and ground state.", "The gap of a halide in r²SCAN is typically 25 to 35% too narrow, by our tests."], "structure": {"cell": {"a": 7.677, "b": 6.987, "c": 9.525}, "sites": [["Ca", "4c", 0.1161, 0.25, 0.2415], ["Ca", "4c", 0.3044, 0.25, 0.8936], ["Al", "4c", 0.3118, 0.25, 0.5564], ["F", "4c", 0.0331, 0.25, 0.0088], ["F", "4c", 0.0967, 0.25, 0.6263], ["F", "4c", 0.374, 0.25, 0.1281], ["F", "8d", 0.1294, 0.5712, 0.1853], ["F", "8d", 0.2485, 0.5736, 0.9246]], "relaxed_in": "r²SCAN", "starting_structure": "a measured one from the Crystallography Open Database"}, "values": {"electronic_permittivity": 2.01, "refractive_index": 1.42, "principal_refractive_indices": [1.41, 1.411, 1.427], "birefringence": 0.017, "reflectance_below_the_gap": 0.03, "electronic_polarisability_Å3_per_formula_unit": 7.65, "electronic_permittivity_tensor": [[1.99, 0, 0], [0, 1.99, 0], [0, 0, 2.04]], "born_charges_e": [{"site": "Ca1", "mean": 2.34, "tensor": [[2.28, 0, -0.07], [0, 2.33, 0], [-0.05, 0, 2.4]]}, {"site": "Ca2", "mean": 2.36, "tensor": [[2.3, 0, -0.11], [0, 2.33, 0], [-0.12, 0, 2.45]]}, {"site": "Al", "mean": 2.89, "tensor": [[2.9, 0, -0.03], [0, 2.79, 0], [0.03, 0, 2.97]]}, {"site": "F1", "mean": -1.08, "tensor": [[-1.39, 0, -0.13], [0, -0.74, 0], [-0.12, 0, -1.12]]}, {"site": "F2", "mean": -1.05, "tensor": [[-1.5, 0, 0.08], [0, -0.74, 0], [0.07, 0, -0.91]]}, {"site": "F3", "mean": -1.15, "tensor": [[-1.37, 0, -0.1], [0, -0.77, 0], [-0.1, 0, -1.33]]}, {"site": "F4", "mean": -1.07, "tensor": [[-0.78, -0.1, 0.03], [-0.11, -1.31, 0.17], [0.03, 0.16, -1.14]]}, {"site": "F5", "mean": -1.07, "tensor": [[-0.83, 0.08, 0.15], [0.08, -1.29, -0.14], [0.17, -0.12, -1.1]]}]}, "ground_state": {"method": "r²SCAN", "program": "dft", "energy_above_hull_meV_per_atom": 1, "magnetic_order": "none"}, "run_times": {"this_property": ["HSE06 single point (40 atoms, 8 k-points): 33 s on 16 vCPUs (AMD EPYC).", "HSE06 DFPT permittivity and Born charges with their ground state (40 atoms, 8 k-points): 7.8 min on 32 vCPUs (AMD EPYC).", "Together these used 4.3 vCPU-hours."]}}